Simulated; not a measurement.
{"formula": "Sr8Pd2N", "space_group": "C2/m", "property": "magnetic ground state among collinear orders", "method": {"name": "r²SCAN+rVV10", "program": "dft", "known_error": "On metals with no moment on V to Ni or in an f shell in our tests, it told rightly whether a magnet has a net moment or is an antiferromagnet in 4 of 7, gave moments to 7 of 18 that have no magnetic order, and made weak magnets' moments several times too large. Its competing phases and elements may have used any of our builds. Put on one zero, their energies agreed within 0.13 meV per atom in nine of ten, but about one magnetic run in fifty ended in another state."}, "notes": ["The polarisation is averaged over about 0.1 eV."], "caution": "Some of these results are doubtful; see the notes after them.", "structure": {"cell": {"a": 23.515, "b": 4.043, "c": 8.577, "beta": 91.01}, "sites": [["Sr", "4i", 0.1103, 0, 0.9941], ["Sr", "4i", 0.1153, 0, 0.5035], ["Sr", "4i", 0.2497, 0, 0.2489], ["Sr", "4i", 0.4925, 0, 0.7953], ["Pd", "4i", 0.3539, 0, 0.7487], ["N", "2a", 0, 0, 0]], "relaxed_in": "r²SCAN+rVV10", "starting_structure": "a calculated one from the Alexandria database"}, "values": {"magnetic_order": "ferromagnetic", "kind_of_order_is_decided_in_this_method": false, "net_moment_μB_per_formula_unit": 0.86, "magnetisation_T": 0.025, "spin_polarisation_at_fermi_level_percent": 8, "list_of_orders": [{"order": "parallel spins", "energy_meV_per_magnetic_atom": 0}, {"order": "no moments", "energy_meV_per_magnetic_atom": 16.6}]}, "ground_state": {"method": "r²SCAN+rVV10", "program": "dft", "energy_above_hull_meV_per_atom": 51}, "notes_on_the_results": {"notes": ["By their coarse meshes of k-points, the list's energies can be several meV off.", "The magnetic order is undecided, since no order with opposed spins was tried. The values are for parallel spins. The moment lies between the atoms. DFT often gives a metal weak moments that the real one lacks, so this one's may not be real.", "This is the lowest state found from two collinear starts. The list's distances and energies, per Pd, are from rougher runs with fewer k-points, on the structure relaxed from parallel spins. With the two compared states relaxed and with the full k-points, the best other state lies 14.6 meV per Pd higher. Most of the moment lies outside the spheres of the atoms that count as magnetic, so these energies aren't couplings between those atoms' spins."]}}